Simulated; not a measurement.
{"molecule": "BH(NMe2)2", "what": "The cross section and rate for the ionisation of bis(dimethylamino)borane by electrons, with its polarisability, in the gas", "formula": "C4H13BN2", "ligands": {"NMe2": "dimethylamido"}, "about": "Each species is calculated as one molecule in vacuum, in its lowest form found. Molecules are chosen to fill series, and some have never been made.", "series": ["The ions of MH(NMe2)2, in the gas", "The ions of B(NMe2)2X, in the gas", "The ions of BHX2, in the gas", "The ions of BH₃₋ₙ(NMe2)ₙ, in the gas", "The ions of BH(NMe2)ₙ, in the gas"], "method": {"structure": "The lowest form found of the neutral, a singlet, from starts that the learned potential OrbMol-v2 proposed. It was relaxed in ωB97X-D3(BJ), in PySCF.", "cross_section": "The binary-encounter-Bethe (BEB) model of Kim and Rudd (Phys. Rev. A 50, 3954), a formula with no fitted constant, on the binding and kinetic energies of Hartree–Fock orbitals from PySCF 2.15.1. Those are in def2-TZVP. The level with the largest share (100%) of the orbital that ωB97X-D3(BJ)'s ion lacks is moved to ωB97M-V's vertical ionisation energy, as is any that lies above that, and the others keep Hartree–Fock's energies, which are often too deep. The rates depend strongly on those levels, so they're rougher than the peak. It's the total over all the ions that a collision gives, but leaves out excitation followed by autoionisation. Orbitals of like energies are listed together.", "on_G₀W₀'s_levels": "The same sum, on ωB97X-D3(BJ)'s orbitals in that basis, with their binding energies from PySCF's G₀W₀ (density-fitted, by analytic continuation), and with no level moved. Each estimates a band of the photoelectron spectrum, without spin–orbit coupling, though beyond about 20 eV a real band often breaks up into satellites. Levels that DFT puts deeper than 40 eV only keep DFT's energies, and are marked so. A level's make-up is Löwdin's, in the free atoms' orbitals.", "dipole_and_polarisability": "ωB97M-V without its VV10 term, in PySCF, with all electrons in x2c-TZVPPall and diffuse functions. The polarisability is the electronic part alone, from the dipole in small static fields."}, "checks_against_measurements": ["On 13 measured peak cross sections of main-group molecules (etchants, CO2 and halides of Si, Ga, Ge and Sn), BEB on Hartree–Fock's levels is off by a mean of 1.54 Å² (20.6%), and it misses the limits that were set beforehand (20% in values, 50% in their differences, and 85% of those with the right sign). Its mean signed error is -9.8%, and its largest is 3.71 Å². Its differences between related molecules are 38% off, and 10 of the 11 that are clearly not zero have the right sign. On those 13, BEB on G₀W₀'s levels is off by 22.7%, and misses the limits too. On 7 more (alcohols, oxides of nitrogen and C2H2), which are too few to judge, the two are off by 12.5% and 20.6%, or 16.1% and 19.5% with a rough value for SiMe4.", "The rates, and the cross sections away from the peak, aren't checked.", "On 240 measured photoelectron bands up to 20 eV, of 50 small closed-shell molecules with no metal (matched in order), G₀W₀ is off by a mean of 0.24 eV (1.6%) and at most 1.0 eV, which passes the limit of 3% that was set beforehand. On 58 measured first bands of closed shells, many with heavy atoms, G₀W₀ is off by a mean of 0.15 eV (1.3%) and at most 0.5 eV, which passes the limit of 3% that was set beforehand. Radicals' aren't checked.", "On 16 measured polarisabilities (of hydrides, halides, three metallocenes and OsO4), ωB97M-V is off by a mean of 0.31 Å³ (3.6%), which passes the limit of 6% that was set beforehand, as do its trends. It had no case like this one, so this counts as unchecked."], "vertical_ionisation_energy_eV": {"ωB97M-V": 7.85, "PBE0-D3(BJ)": 7.57, "r²SCAN-D4": 7.38, "B2GP-PLYP-D3(BJ)": 7.78, "CCSD(T)": 7.87}, "Hartree–Fock_orbitals_[binding_eV,kinetic_eV,electrons]": [[8.9, 43.4, 2, "moved to the ionisation energy"], [10.7, 36.2, 2], [12.8, 29.2, 2], [13.3, 36.9, 2], [13.9, 33.4, 4], [14.6, 27.7, 4], [14.9, 31.5, 2], [15.9, 35.6, 2], [16.5, 28.1, 2], [17.0, 28.0, 4], [17.4, 33.1, 2], [19.0, 33.5, 2], [22.9, 40.1, 2], [23.9, 38.6, 2], [25.8, 36.9, 4], [32.3, 48.3, 2], [32.9, 47.1, 2], [206.1, 296.6, 2], [306.0, 436.0, 8], [422.7, 601.8, 4]], "BEB_cross_section_Å²": {"8 eV": 0.027, "10 eV": 0.42, "12 eV": 0.918, "15 eV": 2.12, "20 eV": 5.7, "30 eV": 11.4, "50 eV": 16.3, "70 eV": 17.5, "100 eV": 17.1, "200 eV": 13.6, "500 eV": 8.01, "1000 eV": 4.86}, "its_peak": {"eV": 76, "Å²": 17.5}, "BEB_rate_coefficient_for_Maxwellian_electrons_m³_per_s": {"kT = 2 eV": {"value": 5.5e-16, "with_the_methods'_highest_and_lowest_ionisation_energies": [5.4e-16, 7.1e-16]}, "kT = 3 eV": {"value": 3.6e-15, "with_the_methods'_highest_and_lowest_ionisation_energies": [3.6e-15, 4.2e-15]}, "kT = 5 eV": {"value": 2.2e-14, "with_the_methods'_highest_and_lowest_ionisation_energies": [2.2e-14, 2.3e-14]}, "kT = 10 eV": {"value": 1.1e-13, "with_the_methods'_highest_and_lowest_ionisation_energies": [1.1e-13, 1.2e-13]}}, "on_G₀W₀'s_levels": {"G₀W₀_levels_[binding_eV,kinetic_eV,electrons,make-up]": [[8.1, 44.9, 2, "76% N 2p, 20% H 1s"], [9.9, 36.2, 2, "52% N 2p"], [12.0, 29.4, 2, "40% H 1s, 29% B 2p"], [12.5, 38.4, 2, "43% C 2p, 28% H 1s"], [13.1, 33.9, 4, "50% C 2p, 34% H 1s"], [13.9, 28.3, 4, "58% C 2p, 38% H 1s"], [14.0, 32.5, 2, "47% C 2p, 32% H 1s"], [14.8, 36.6, 2, "48% C 2p, 30% N 2p"], [15.5, 27.4, 4, "50% C 2p, 24% H 1s"], [16.0, 32.1, 4, "40% C 2p, 28% N 2p"], [17.4, 33.8, 2, "33% C 2p, 28% N 2p"], [20.4, 41.3, 2, "32% H 1s, 25% C 2s"], [21.3, 39.6, 2, "26% H 1s, 24% C 2s"], [22.9, 38.1, 4, "47% C 2s, 31% H 1s"], [27.8, 48.3, 4, "44% N 2s, 22% C 2s"], [185.6, 296.1, 2, "99% B 1s", "DFT's"], [280.0, 435.5, 8, "99% C 1s", "DFT's"], [391.7, 601.3, 4, "100% N 1s", "DFT's"]], "BEB_cross_section_Å²": {"10 eV": 0.341, "12 eV": 0.94, "15 eV": 2.62, "20 eV": 6.86, "30 eV": 13.2, "50 eV": 18.3, "70 eV": 19.4, "100 eV": 18.8, "200 eV": 14.9, "500 eV": 8.7, "1000 eV": 5.26}, "its_peak": {"eV": 74, "Å²": 19.4}, "BEB_rate_coefficient_for_Maxwellian_electrons_m³_per_s": {"kT = 2 eV": 5.7e-16, "kT = 3 eV": 4.1e-15, "kT = 5 eV": 2.5e-14, "kT = 10 eV": 1.3e-13}, "agreement": "Its first level, at 8.12 eV, is 3% above ωB97M-V's vertical ionisation energy. Its peak is 11% above that on Hartree–Fock's levels, and its rate at kT = 3 eV is 13% above theirs."}, "in_ωB97M-V": {"dipole_moment_D": 1.06, "mean_polarisability_Å³": 12.9}, "atoms_in_ωB97X-D3(BJ)_Å": "B 0.000 0.000 0.000; H -0.012 0.778 0.920; C 0.045 -2.513 -0.512; N -0.249 -1.361 0.318; C -0.796 -1.725 1.612; H -0.865 -2.977 -0.938; H 0.719 -2.244 -1.334; H 0.554 -3.287 0.091; H -0.936 -0.827 2.228; H -0.122 -2.418 2.150; H -1.776 -2.227 1.510; C 0.799 1.884 -1.421; N 0.263 0.542 -1.286; C 0.001 -0.090 -2.564; H 0.917 2.344 -0.431; H 0.128 2.522 -2.027; H 1.788 1.877 -1.916; H -0.665 -0.954 -2.446; H -0.505 0.625 -3.236; H 0.925 -0.422 -3.074", "run_times": ["ωB97X-D3(BJ) relaxations of a neutral species, with its vibrations, and its single points in four functionals and with spin–orbit coupling, and its ions at that structure, its Hartree–Fock orbitals and its dipole in small fields, in PySCF (20 atoms): 511 s on 8 vCPUs (AMD EPYC).", "ωB97X-D3(BJ) single points of a neutral and its cation, with the neutral's Hartree–Fock orbitals and G0W0 levels, in PySCF (20 atoms): 67 s on 8 vCPUs (AMD EPYC)."]}